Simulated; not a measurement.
{"formula": "InSbO3", "space_group": "R3m", "property": "band gap", "method": {"name": "HSE06, without phonons or spin–orbit coupling, but for the values that name the coupling", "program": "dft", "known_error": "In our tests on crystals other than halides to which it gave 4 to 6 eV, HSE06 missed 14 measured band gaps by 0.4 eV on average, nearly always too narrow, and 28 edges of absorption by as much, either way."}, "notes": ["HSE06's band edges were sought on its k-mesh, at points where the ground state's bands lie at or near their edges, and where its own levels pointed to a narrower gap. So a place that symmetry doesn't fix is usually taken from those bands, and is only rough.", "The change that spin–orbit coupling makes to the gap is from HSE06 made self-consistent with it.", "Coordinates of k are in the reciprocal axes of the conventional cell."], "structure": {"cell": {"a": 5.961, "c": 7.694}, "sites": [["In", "3a", 0, 0, 0], ["Sb", "3a", 0, 0, 0.3898], ["O", "9b", 0.1853, 0.8147, 0.8895]], "relaxed_in": "r²SCAN", "starting_structure": "a calculated one from the Open Quantum Materials Database"}, "values": {"band_gap_eV": 4.19, "gap_type": "indirect", "valence_top_at": "near k = (0.36, 0.35, 0)", "conduction_bottom_at": "Γ", "least_direct_gap_eV": 4.94, "least_direct_gap_at": "zone-boundary point k = (0.5, 0, 0.5)", "band_gap_with_spin_orbit_eV": 4.18, "least_direct_gap_with_spin_orbit_eV": 4.93}, "ground_state": {"method": "r²SCAN", "program": "dft", "energy_above_hull_meV_per_atom": 78, "band_gap_eV": 3.44, "band_gap_with_spin_orbit_eV": 3.43, "magnetic_order": "none"}, "run_times": {"this_property": ["HSE06 single point with band energies, 2 runs (5 atoms): 9 s (54 k-points, bands at 2 k-points) and 15 s (80 k-points, bands at 4 k-points) on 16 vCPUs.", "HSE06+SOC single point with band energies (5 atoms, 54 k-points, bands at 2 k-points): 47 s on 16 vCPUs (AMD EPYC).", "Together these used 19 vCPU-minutes."]}}